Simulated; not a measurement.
{"formula": "Sr8GaGe2", "space_group": "C2/m", "property": "orbital make-up of the electronic states", "method": {"name": "r²SCAN, with Löwdin's projections of the states", "program": "our DFT code", "known_error": "In our tests on 61 crystals, our DFT code and VASP agreed within 0.05 eV on a centre and 1 point on a share nine times in ten, but another choice of orbitals often changes a share by 10 to 60% of itself, and typically moves a centre by 0.1 eV, or by 0.3 for an early metal's d and 0.7 for a metal's p."}, "notes": ["Our DFT code projects the states on free atoms' orbitals, made orthogonal by Löwdin's method, and our own script averages over energy, so counts and shares are approximate.", "A shell's centre is the mean energy of the middle 80% of its filled states, over all its element's atoms, and its marks are the means around their 10% and 90% points. Its count includes its share of the bonds, so a formally empty shell has one too.", "Energies are from the Fermi level, and states are counted down to −17 eV. A shell may have gaps between its marks, so its centre is a mean and needn't be a level. Weight in a distant band can pull a mark far out, and the centre too.", "Densities of states are of both spins, and are converged to about 5%, except beside narrow peaks and in dips. Those at the Fermi level are averaged over about 0.1 eV, so beside a steep edge they take in its tail.", "The rest of the states lies in shells that aren't named, such as most elements' outer s, or in no orbital, as between the atoms. Most metals' empty p shells aren't projected on, so their neighbours' counts and shares take in part of that weight.", "The empty d shell of Sr is projected on for the shares, and not for the counts.", "The d shell of Sr is wide enough to take in part of the neighbours' states, so its weight at the Fermi level can be too high."], "caution": "The crystal's structure or ground state is in some doubt; see the notes after the results.", "structure": {"cell": {"a": 20.464, "b": 5.46, "c": 7.59, "beta": 103.16}, "sites": [["Sr", "4i", 0.0903, 0, 0.4381], ["Sr", "4i", 0.1653, 0, 0.9646], ["Sr", "4i", 0.2885, 0, 0.6762], ["Sr", "4i", 0.4609, 0, 0.1984], ["Ga", "2a", 0, 0, 0], ["Ge", "4i", 0.3063, 0, 0.273]], "relaxed_in": "r²SCAN", "starting_structure": "a calculated one from the Alexandria database"}, "values": {"filled_shells": {"Ga 4s": {"electrons_per_atom": 1.7, "centre_eV": -5.75, "lower_mark_eV": -6.0, "upper_mark_eV": -3.8}, "Ga 4p": {"electrons_per_atom": 3.5, "centre_eV": -1.04, "lower_mark_eV": -2.1, "upper_mark_eV": -0.4}, "Ge 4s": {"electrons_per_atom": 1.8, "centre_eV": -7.94, "lower_mark_eV": -8.1, "upper_mark_eV": -6.8}, "Ge 4p": {"electrons_per_atom": 4.3, "centre_eV": -1.69, "lower_mark_eV": -2.6, "upper_mark_eV": -1.0}}, "states_at_the_fermi_level_per_eV_per_atom": 0.37, "mean_states_per_eV_per_atom_in_ranges_from_the_fermi_level": {"−1.5 to 0 eV": 0.67, "−0.3 to 0 eV": 0.37, "0 to 0.3 eV": 0.43, "0 to 1.5 eV": 0.92}, "shares_at_the_fermi_level_percent": {"Sr 4d": 69, "Ga 4p": 7, "Ge 4p": 5, "Ge 4s": 1, "Ga 4s": 1, "the rest": 18}, "states_at_the_fermi_level_per_eV_per_atom_of_its_element": {"Sr 4d": 0.35, "Ga 4s": 0.024, "Ga 4p": 0.28, "Ge 4s": 0.014, "Ge 4p": 0.11}}, "ground_state": {"method": "r²SCAN", "program": "our DFT code", "energy_above_hull_meV_per_atom": 78, "magnetic_order": "antiferromagnetic", "kind_of_order_is_decided_in_this_method": false}, "notes_on_the_results": {"notes": ["Within 1.5 eV of the Fermi level the density of states, per eV and atom and averaged over about 0.1 eV, is highest (1.21) at +1.30 eV. Within 1.5 eV of the Fermi level it is lowest (0.31) at −0.10 eV.", "The remaining notes are on the crystal's structure and ground state.", "The magnetic order is undecided, since the lowest states are too close to rank with confidence. DFT often gives a metal weak moments that the real one lacks, so this one's may not be real."]}, "run_times": {"this_property": ["Our DFT code, r²SCAN single point with density of states, 2 runs (22 atoms, 105 k-points, 432-point k-mesh for the density of states, spin-polarised): 6.8 to 6.9 min each on 16 vCPUs (Intel Xeon).", "Of these, the runs added for the analysis of the shells (methods run: r²SCAN) used 1.8 vCPU-hours.", "Of these, the runs added for the analysis of the Fermi level (methods run: r²SCAN) used 1.8 vCPU-hours.", "A calculation may also rest on runs that weren't added for it."]}}